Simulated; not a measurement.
{"formula": "Cs(HF)(H2PO4)", "space_group": "Pbca", "property": "effective masses", "method": {"name": "r²SCAN without spin–orbit coupling or phonons, as the bare bands' conductivity masses, averaged over each edge's carriers at 300 K", "program": "The DFT code and BoltzTraP2 26.3.1", "known_error": "We have no test on bands as narrow as its holes', whose masses depend strongly on the functional, and whose real carriers often hop as small polarons, while in our tests the electrons' masses of 12 semiconductors were 8% off HSE06's."}, "notes": ["A carrier's mass is the harmonic mean over directions.", "The distance to the next band is the least at one k-point, among the states within 0.1 eV of the edge.", "A density-of-states mass gives the effective density of states at 300 K, and can lie under the conductivity mass where a band isn't parabolic.", "Values are capped at 50 mₑ. A heavier mass is only rough, and the interpolation's noise can make it far too light.", "Coordinates of k are in the reciprocal axes of the conventional cell.", "The remaining notes are on the crystal's structure and ground state.", "The gap in r²SCAN is typically 20 to 30% too narrow, by our tests."], "values": {"electron_mass_mₑ": 0.51, "electron_masses_by_direction_mₑ": {"along b": 0.51, "along c": 0.51, "along a": 0.52}, "electron_density_of_states_mass_mₑ": 0.51, "effective_density_of_conduction_states_at_300_K_per_cm3": 9.1e+18, "conduction_bottom_at": "Γ", "distance_to_the_next_conduction_band_eV": 0.59, "hole_mass_mₑ": 41, "hole_masses_by_direction_mₑ": {"along b": 25, "along a": 44, "along c": "over 50"}, "hole_density_of_states_mass_mₑ": 24, "effective_density_of_valence_states_at_300_K_per_cm3": 2.9e+21, "valence_top_at": "near k = (0.33, 0, 0)", "distance_to_the_next_valence_band_eV": 0.0}, "structure": {"cell": {"a": 7.887, "b": 9.505, "c": 14.742}, "sites": [["Cs", "8c", 0.2019, 0.0723, 0.1659], ["H", "8c", 0.0152, 0.6598, 0.9614], ["H", "8c", 0.0545, 0.2003, 0.8012], ["H", "8c", 0.2183, 0.4862, 0.4275], ["P", "8c", 0.1907, 0.2023, 0.4405], ["O", "8c", 0.051, 0.2085, 0.3701], ["O", "8c", 0.1129, 0.1552, 0.534], ["O", "8c", 0.1744, 0.5852, 0.4177], ["O", "8c", 0.2109, 0.6619, 0.9513], ["F", "8c", 0.0497, 0.1354, 0.7453]], "relaxed_in": "r²SCAN", "starting_structure": "a measured one from the Crystallography Open Database"}, "ground_state": {"method": "r²SCAN", "program": "dft", "energy_above_hull_meV_per_atom": 0, "magnetic_order": "none"}, "notes_on_the_results": {"notes": ["Holes, whose edge lies at a point near k = (0.33, 0, 0): 24.8 mₑ along b, 44.1 along a and 95 along c, with a harmonic mean of 40.8. Their density-of-states mass, with all bands and valleys, is 23.8 mₑ. At the edge's own wavevector, the next band lies 0.02 eV lower. Among the states within 0.1 eV of the edge, that vertical distance falls to zero.", "The interpolation failed our checks on a uniform k-mesh of 48 points, so these masses are from one of 392, with any finer points near the band edges."]}, "run_times": {"this_property": ["r²SCAN single point with band energies, 24 runs (80 atoms, 12 k-points): from 11 s (bands at 1 k-point) to 2.9 min (bands at 320 k-points) on 16 vCPUs (AMD EPYC), summing to 44 min.", "BoltzTraP2, band interpolation and Boltzmann transport, 2 runs (80 atoms, 20 bands): 5 s (232 irreducible k-points) and 16 s (669 irreducible k-points) on 4 vCPUs (Intel Xeon).", "BoltzTraP2, band interpolation and Boltzmann transport (80 atoms, 20 bands, 2,194 irreducible k-points): 82 s on 32 vCPUs (Intel Xeon).", "Together these used 13 vCPU-hours."]}}